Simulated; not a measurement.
{"formula": "RaThBi2", "space_group": "R-3m", "property": "spin–orbit splittings at the band edges", "method": {"name": "r²SCAN with spin–orbit coupling", "program": "dft", "known_error": "In our tests on 11 semiconductors with no atom heavier than tellurium, r²SCAN's split-off energies were typically 5% under the measured ones (in Carrier and Wei, arXiv:cond-mat/0403409), while its gaps are usually too narrow, and its spin splittings have had only one test against measurement (Sakano et al., arXiv:1205.3005)."}, "notes": ["The bands, and so the gap, were made self-consistent with spin–orbit coupling, with no atom moved.", "The remaining notes are on the crystal's structure and ground state.", "Nearly all the compounds of Ra from which the hull is built are copies of like elements' compounds, so a missing competing phase is likelier than usual.", "Without spin–orbit coupling, the gap in r²SCAN+rVV10 of a compound of Pb, Bi or Po can be far wider than the real one, as it is in PbTe and Bi₂Te₃.", "With spin–orbit coupling a gap in r²SCAN+rVV10 is usually too narrow, so it needn't be nearer the real one than the gap without."], "structure": {"cell": {"a": 4.778, "c": 24.715}, "sites": [["Ra", "3a", 0, 0, 0], ["Th", "3b", 0, 0, 0.5], ["Bi", "6c", 0, 0, 0.2374]], "relaxed_in": "r²SCAN+rVV10", "starting_structure": "a guess, made by putting other elements into another crystal's structure, with its cell estimated from like compounds, by learned potentials and a fit to DFT's volumes"}, "values": {"r²SCAN_gap_without_the_coupling_eV": 0.33, "r²SCAN_gap_with_the_coupling_eV": 0.0}, "ground_state": {"method": "r²SCAN+rVV10", "program": "dft", "energy_above_hull_meV_per_atom": 0, "magnetic_order": "none"}, "notes_on_the_results": {"notes": ["With the coupling any gap is under 0.05 eV in this functional, so there are no band edges to tell of.", "The remaining notes are on the crystal's structure and ground state.", "Spin–orbit coupling takes the ground state's density of states at the Fermi level from 0.00 to 0.04 per eV per atom."]}, "run_times": {"this_property": ["r²SCAN single point, 2 runs (4 atoms): 5 s (64 k-points) and 9 s (256 k-points) on 4 vCPUs (Intel Xeon).", "r²SCAN single point with band energies, 2 runs (4 atoms, 196 k-points): 7 s (bands at 9 k-points) and 19 s (bands at 98 k-points) on 4 vCPUs.", "r²SCAN+SOC single point with band energies (4 atoms, 108 k-points, with a search for the band edges over many further k-points): 54 s on 16 vCPUs (Intel Xeon).", "Together these used 17 vCPU-minutes."]}}